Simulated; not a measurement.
{"formula": "AgMnIn4S8", "space_group": "R3m", "property": "core-level shift in X-ray photoemission", "of": {"line": "S 2p", "reference": "2H-TaS₂, in space group 194"}, "method": {"name": "r²SCAN without spin–orbit coupling, with a core electron lifted to the Fermi level on one atom in a supercell of 56 atoms, and the valence electrons relaxed (ΔSCF). Our own script subtracts the reference crystal's result", "program": "VASP 6.6.1", "known_error": "Our only tests on magnets were ten lines of Fe, Co, Ni, NiO, Co₃Sn₂S₂, CuBi₂O₄ and VN (to which r²SCAN gives moments), of which divalent Cu's lay 1.5 eV below the measured one, and the others from 0.7 below to 0.4 above, while in ionic oxides without moments most lines were about 1 eV too high."}, "notes": ["The sites of S are numbered as the structure lists them, and a value without a site is the mean over its atoms.", "A positive shift is a higher binding energy than the reference's. The initial-state part is from the level's depth in the ground state, and the screening part is positive where the hole is screened less well than in the reference. Satellites, vibrations and surfaces are left out.", "The level's depth is from the crystal's own cell, and the screening part from two runs of the supercell with the same settings, with the hole and without. There the hole's atom is a species of its own, and the others may have softer PAW files.", "The reference was calculated at its measured structure.", "The remaining notes are on the crystal's structure and ground state.", "Without a U, r²SCAN can turn an insulating sulfide or selenide with moments into a metal, as r²SCAN did GaV₄S₈ in our tests, though most such metals had no gap in HSE06 either.", "r²SCAN can give a metal moments that are too large, or that the real one lacks, and can choose the wrong order."], "caution": "The crystal's structure or ground state is in some doubt; see the notes after the results.", "structure": {"cell": {"a": 7.628, "c": 18.514}, "sites": [["Ag", "3a", 0, 0, 0], ["Mn", "3a", 0, 0, 0.3742], ["In", "3a", 0, 0, 0.7569], ["In", "9b", 0.16, 0.84, 0.2146], ["S", "3a", 0, 0, 0.1364], ["S", "3a", 0, 0, 0.6211], ["S", "9b", 0.1517, 0.8483, 0.4628], ["S", "9b", 0.1815, 0.8185, 0.9656]], "relaxed_in": "r²SCAN", "starting_structure": "a calculated one from the Alexandria database"}, "values": {"binding_energy_from_the_fermi_level_eV": 160.89, "binding_energy_shift_eV": 0.08, "initial_state_part_eV": 0.11, "screening_part_eV": -0.04, "binding_energy_from_the_fermi_level_by_site_eV": {"S1": 160.78, "S2": 161.27, "S3": 161.14, "S4": 160.54}, "binding_energy_shift_by_site_eV": {"S1": -0.03, "S2": 0.46, "S3": 0.33, "S4": -0.27}, "initial_state_part_by_site_eV": {"S1": -0.19, "S2": 0.3, "S3": 0.3, "S4": -0.03}, "screening_part_by_site_eV": {"S1": 0.16, "S2": 0.17, "S3": 0.03, "S4": -0.24}, "counted_from": "the Fermi level", "reference_counted_from": "the Fermi level"}, "ground_state": {"method": "r²SCAN", "program": "our DFT code", "energy_above_hull_meV_per_atom": 23, "magnetic_order": "ferromagnetic"}, "notes_on_the_results": {"notes": ["The spins were started in the crystal's ferromagnetic order. The reference, 2H-TaS₂, is calculated with no moments allowed, so any shift includes what the moments themselves do.", "The remaining notes are on the crystal's structure and ground state.", "The Mn ions lie on a symmetry axis and, by a rough count from the net moment, may have their d level partly filled. Uniform strains that split it led to no clearly lower state, but no run started from a Jahn–Teller distortion that alternates from ion to ion. So r²SCAN could have missed a gap that needs such a distortion, or an order of the orbitals or charges."]}, "run_times": {"this_property": ["VASP, r²SCAN ground state with its core levels, 2 runs: 26 s (6 atoms, 900 k-points) and 18 min (14 atoms, 7×7×7 k-mesh, spin-polarised) on 16 vCPUs.", "VASP, r²SCAN ΔSCF core-level binding energy from a ground state and a core-hole run, 5 runs: from 12 min to 20 min (both of those: 56 atoms, 3×3×3 k-mesh, spin-polarised) on 16 vCPUs, summing to 78 min.", "Together these used 26 vCPU-hours.", "Its runs, timed or not, include those on its reference."]}}